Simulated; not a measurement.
{"material": "amorphous Y₂Zr₂O₇ on monolayer WSe₂", "family": "amorphous insulators on monolayer channels", "design": {"channel": "WSe2", "host": "Zr", "guest": "Y", "share": 0.5, "nitrogen": 0}, "what": "one periodic stack of amorphous Y₂Zr₂O₇ and monolayer WSe₂, with two interfaces", "formula": "W12Y22Zr22H8O81Se24", "method": "A stack is periodic, with one perfect trigonal prismatic sheet of 12 formula units between the two faces of a film of the insulator. The film was melted and quenched alone by the learned potential PET-MAD, with every mass set to 25 u, and four hydrogens on each face, which extra anions balance (two H₂O in an oxide). Restraints kept it within 21 Å, the anions apart, and each hydrogen on an anion near its face. That potential, with D3's dispersion, laid the sheet on the film and set the stack's height. Then r²SCAN+rVV10 relaxed its atoms for up to about eight steps at Γ, and r²SCAN at one other k-point lined up the sheet and the film's middle by the potentials at their atoms. The insulator's edges are medians over 6 cells of the glass alone, which PET-MAD quenched and r²SCAN relaxed. They are from PBE0 with 1/ε∞ of exact exchange, in one snapshot of PET-MAD's zero-point and 300 K vibrations. The sheet is cut from the 2H crystal, as r²SCAN+rVV10 relaxes that. Its edges are the free sheet's in HSE06, each moved as spin–orbit coupling moves r²SCAN's. The code is our DFT code, but for the crystal, the spin–orbit shifts and the glass's ε∞, which are VASP's.", "check_against_measurements": {"summary": "This method failed its check, against 20 barriers for holes by photoemission on MoS₂ and WS₂ of one or more layers. A change of insulator was 1.31 eV off (root mean square), where 0.5 was allowed and predicting no change gives 1.28. The values were 1.0 eV off, and the worst, one each of TiO₂ and ZnO, 2.5 eV. Three changes of channel on silica were 0.95 eV off, against 0.57. Six conduction edges by internal photoemission were from 0.4 eV too low to 1.4 eV too high. These figures are from before hydrogen was tethered to the anions in the melt. The channel's gap, which the barrier for electrons subtracts, is unchecked, as are the density, the permittivity and the bonds.", "properties": {}}, "caveats": ["The barriers rest on the dipoles of the film's faces, which the potential and the assumed amount of hydrogen set, and the standard errors leave that out. The potential feels no long-range field, and nothing keeps a film unpolarised. So a stack's barriers are for the film's middle, between faces whose own can differ by 2 eV. An insulator that is grown on a sheet may meet it quite differently, and its screening of the sheet's gap isn't included.", "A stack has a gap if r²SCAN gives it over 0.3 eV at its one k-point. The others are averaged in, and the mean is unsound if they are the majority.", "By our own rule, a cell is partly crystallised if its cations' strongest Bragg peak is over half a perfect crystal's. Glassy ones have 0.15 to 0.4 of it, and some lie between.", "The hybrid's gaps of these glasses can miss those of real films by about 2 eV either way. Silica's is 9.9 eV against a measured 8.9 (Afanas'ev and Stesmans, 2000).", "The quick quench leaves defects in some films, such as molecules of water, or silicon with under four anions."], "this_stack": {"electron_barrier_ev": 2.633, "hole_barrier_ev": 1.331, "r2scan_gap_at_one_k_point_ev": 1.96}, "mean_of_all_stacks": {"electron_barrier_ev": 1.935, "hole_barrier_ev": 2.029, "percent_with_a_gap": 100.0}, "partly_crystallised": false, "strongest_bragg_peak_of_the_cations": 0.275, "closest_pair_across_without_hydrogen": {"atoms": "Se–O", "angstrom": 3.0}, "hydrogens_on_no_anion": 0, "oxygens_with_two_or_more_hydrogens": 1, "quench_ps": 13.8, "structure_from_learned_potential": {"lattice_angstrom": [[11.424, 0.0, 0.0], [-5.712, 9.894, 0.0], [0.0, 0.0, 25.661]], "sites_fractional": [["W", 0.1591, 0.6542, 0.0703], ["Se", 0.8244, 0.3188, 0.007], ["Se", 0.8239, 0.3191, 0.1355], ["W", 0.3265, 0.9862, 0.0682], ["Se", 0.9912, 0.6513, 0.0057], ["Se", 0.9916, 0.6544, 0.1348], ["W", 0.1569, 0.1541, 0.0681], ["Se", 0.8227, 0.8193, 0.0045], ["Se", 0.825, 0.8197, 0.1349], ["W", 0.3253, 0.4865, 0.0701], ["Se", 0.9894, 0.1533, 0.0046], ["Se", 0.992, 0.1514, 0.1348], ["W", 0.4919, 0.8197, 0.0699], ["Se", 0.1575, 0.4859, 0.0058], ["Se", 0.158, 0.4866, 0.1347], ["W", 0.4911, 0.3197, 0.0695], ["Se", 0.1572, 0.9855, 0.0038], ["Se", 0.1571, 0.9849, 0.1302], ["W", 0.6582, 0.6536, 0.0701], ["Se", 0.3256, 0.3213, 0.0043], ["Se", 0.3229, 0.3173, 0.1335], ["W", 0.8242, 0.9859, 0.07], ["Se", 0.4915, 0.6527, 0.0051], ["Se", 0.4915, 0.653, 0.1353], ["W", 0.6565, 0.1516, 0.0706], ["Se", 0.3254, 0.8179, 0.0044], ["Se", 0.3263, 0.8224, 0.1342], ["W", 0.8245, 0.4866, 0.0706], ["Se", 0.4932, 0.1541, 0.0045], ["Se", 0.4889, 0.1524, 0.1343], ["W", 0.9881, 0.8176, 0.0688], ["Se", 0.6589, 0.4868, 0.0053], ["Se", 0.6576, 0.4861, 0.1346], ["W", 0.9911, 0.3182, 0.0708], ["Se", 0.6579, 0.9865, 0.0052], ["Se", 0.6576, 0.9858, 0.1351], ["O", 0.0873, 0.1205, 0.7334], ["O", 0.0495, 0.6675, 0.8809], ["Y", 0.8147, 0.7935, 0.4479], ["O", 0.6635, 0.0857, 0.3507], ["O", 0.5361, 0.2311, 0.8221], ["O", 0.7941, 0.8314, 0.6121], ["O", 0.2335, 0.0024, 0.7965], ["O", 0.601, 0.2529, 0.6593], ["O", 0.2143, 0.607, 0.6186], ["O", 0.2838, 0.8905, 0.6298], ["Zr", 0.1763, 0.0103, 0.5904], ["Zr", 0.3187, 0.5203, 0.5943], ["Y", 0.4921, 0.6831, 0.3766], ["O", 0.8066, 0.6469, 0.5117], ["Zr", 0.5074, 0.2797, 0.5203], ["O", 0.66, 0.517, 0.8372], ["Zr", 0.3211, 0.4354, 0.4627], ["Y", 0.2119, 0.7069, 0.4186], ["Zr", 0.7461, 0.6626, 0.7752], ["Zr", 0.9399, 0.7531, 0.6529], ["O", 0.7091, 0.8457, 0.3847], ["Y", 0.4735, 0.3584, 0.6667], ["Y", 0.0906, 0.1309, 0.2955], ["O", 0.2058, 0.0578, 0.2443], ["O", 0.4697, 0.3587, 0.2405], ["O", 0.0761, 0.1003, 0.5686], ["O", 0.3998, 0.2927, 0.4586], ["O", 0.8773, 0.4142, 0.5358], ["Y", 0.1924, 0.354, 0.7367], ["O", 0.5969, 0.8543, 0.2792], ["Zr", 0.6837, 0.6532, 0.5674], ["Y", 0.4596, 0.3896, 0.8005], ["Y", 0.5851, 0.4162, 0.3993], ["Y", 0.9048, 0.5771, 0.342], ["O", 0.9112, 0.2442, 0.4558], ["O", 0.8137, 0.1317, 0.2579], ["O", 0.6727, 0.3493, 0.4693], ["O", 0.1794, 0.3371, 0.2578], ["Zr", 0.8937, 0.5436, 0.4765], ["Zr", 0.4734, 0.0548, 0.6152], ["O", 0.1583, 0.9961, 0.3383], ["Zr", 0.4403, 0.7287, 0.7824], ["O", 0.8807, 0.5656, 0.7802], ["O", 0.2018, 0.7093, 0.2464], ["Zr", 0.1417, 0.8455, 0.288], ["Y", 0.2286, 0.7265, 0.6893], ["O", 0.3591, 0.5162, 0.7926], ["Y", 0.9069, 0.0492, 0.6211], ["O", 0.3532, 0.0998, 0.5475], ["Y", 0.0347, 0.3464, 0.3899], ["Y", 0.4161, 0.1617, 0.2911], ["O", 0.2989, 0.7951, 0.7942], ["O", 0.9455, 0.1518, 0.3458], ["O", 0.7671, 0.5834, 0.6212], ["O", 0.3639, 0.9572, 0.2756], ["O", 0.2369, 0.3821, 0.5341], ["O", 0.9817, 0.5066, 0.4125], ["O", 0.8102, 0.7608, 0.7071], ["O", 0.4052, 0.8249, 0.3535], ["O", 0.3418, 0.2643, 0.7384], ["Y", 0.0807, 0.7879, 0.8023], ["Y", 0.2264, 0.7501, 0.5588], ["O", 0.4456, 0.799, 0.4408], ["O", 0.9922, 0.2277, 0.792], ["Y", 0.6783, 0.1291, 0.7108], ["O", 0.5843, 0.983, 0.6473], ["Zr", 0.7325, 0.3877, 0.8259], ["O", 0.9127, 0.832, 0.8067], ["Zr", 0.9373, 0.4528, 0.7259], ["O", 0.6232, 0.21, 0.5618], ["O", 0.5274, 0.5291, 0.3383], ["Y", 0.8984, 0.0055, 0.7699], ["Y", 0.1284, 0.4967, 0.2551], ["Zr", 0.7647, 0.2107, 0.5063], ["O", 0.3052, 0.2672, 0.3313], ["O", 0.1635, 0.2661, 0.4306], ["O", 0.4214, 0.7275, 0.7087], ["O", 0.4448, 0.9163, 0.5548], ["O", 0.3211, 0.1373, 0.6463], ["O", 0.7846, 0.2986, 0.7712], ["O", 0.8957, 0.9332, 0.2839], ["O", 0.2558, 0.5287, 0.4094], ["O", 0.535, 0.4262, 0.5689], ["O", 0.0548, 0.9703, 0.6565], ["O", 0.866, 0.3052, 0.6715], ["Zr", 0.4902, 0.0017, 0.4031], ["Zr", 0.7643, 0.9775, 0.3238], ["O", 0.1234, 0.7302, 0.3486], ["O", 0.9476, 0.7276, 0.2785], ["O", 0.956, 0.414, 0.3068], ["O", 0.6109, 0.2181, 0.2529], ["Zr", 0.4252, 0.0198, 0.7944], ["O", 0.5678, 0.9649, 0.7859], ["O", 0.7078, 0.3866, 0.3396], ["Y", 0.2347, 0.0836, 0.4135], ["O", 0.8085, 0.6104, 0.4113], ["O", 0.0914, 0.6798, 0.4907], ["O", 0.3635, 0.6569, 0.529], ["O", 0.8415, 0.1205, 0.5514], ["O", 0.3015, 0.9351, 0.4322], ["O", 0.1044, 0.8218, 0.7177], ["Zr", 0.7459, 0.2504, 0.3027], ["O", 0.4594, 0.1561, 0.3767], ["O", 0.4233, 0.0473, 0.7217], ["O", 0.7979, 0.014, 0.6999], ["Zr", 0.5297, 0.8402, 0.5087], ["O", 0.5149, 0.5614, 0.4417], ["O", 0.1282, 0.5148, 0.7351], ["O", 0.0547, 0.8063, 0.5841], ["O", 0.293, 0.4017, 0.6581], ["Y", 0.7875, 0.3985, 0.6135], ["O", 0.5218, 0.6417, 0.6129], ["Zr", 0.2147, 0.0523, 0.7156], ["O", 0.9673, 0.5846, 0.6684], ["O", 0.6823, 0.7973, 0.5131], ["O", 0.5933, 0.4899, 0.7355], ["Zr", 0.3775, 0.4314, 0.2879], ["O", 0.6347, 0.7615, 0.7745], ["O", 0.3378, 0.5945, 0.2923], ["O", 0.0135, 0.9788, 0.4555], ["O", 0.6108, 0.0466, 0.4688], ["Y", 0.6328, 0.8011, 0.6764], ["Y", 0.0229, 0.1539, 0.4947], ["Zr", 0.4033, 0.8069, 0.2771], ["O", 0.8532, 0.4073, 0.8853], ["H", 0.8959, 0.847, 0.2798], ["H", 0.7567, 0.087, 0.2283], ["H", 0.5624, 0.3868, 0.2324], ["H", 0.215, 0.0655, 0.207], ["H", 0.8426, 0.3682, 0.9197], ["H", 0.9498, 0.266, 0.8128], ["H", 0.9806, 0.5698, 0.8831], ["H", 0.0577, 0.6982, 0.9167]]}, "structure_after_r2scan": {"lattice_angstrom": [[11.424, 0.0, 0.0], [-5.712, 9.894, 0.0], [0.0, 0.0, 25.661]], "sites_fractional": [["W", 0.1407, 0.6081, 0.0687], ["Se", 0.8065, 0.2716, 0.0042], ["Se", 0.8054, 0.2721, 0.1344], ["W", 0.3082, 0.9396, 0.0671], ["Se", 0.9723, 0.6043, 0.004], ["Se", 0.9728, 0.606, 0.1341], ["W", 0.1392, 0.106, 0.0677], ["Se", 0.805, 0.7722, 0.0031], ["Se", 0.8064, 0.7723, 0.1341], ["W", 0.307, 0.4393, 0.0689], ["Se", 0.9724, 0.1064, 0.0034], ["Se", 0.9741, 0.105, 0.1343], ["W", 0.4735, 0.7724, 0.0681], ["Se", 0.1393, 0.4392, 0.0044], ["Se", 0.1397, 0.4411, 0.1338], ["W", 0.4728, 0.2722, 0.0684], ["Se", 0.1385, 0.9379, 0.0027], ["Se", 0.1388, 0.9358, 0.1311], ["W", 0.64, 0.606, 0.0687], ["Se", 0.3066, 0.2735, 0.0032], ["Se", 0.3056, 0.2714, 0.1333], ["W", 0.8072, 0.9393, 0.0687], ["Se", 0.473, 0.6049, 0.0035], ["Se", 0.4735, 0.6063, 0.1341], ["W", 0.639, 0.1058, 0.0688], ["Se", 0.3072, 0.772, 0.0025], ["Se", 0.3091, 0.7755, 0.1329], ["W", 0.8065, 0.4386, 0.0688], ["Se", 0.4746, 0.1072, 0.0027], ["Se", 0.4716, 0.1052, 0.1338], ["W", 0.9704, 0.7703, 0.068], ["Se", 0.6403, 0.4393, 0.0034], ["Se", 0.6399, 0.4388, 0.1335], ["W", 0.9723, 0.2715, 0.0694], ["Se", 0.6406, 0.9398, 0.0036], ["Se", 0.6398, 0.939, 0.1337], ["O", 0.1042, 0.1458, 0.7386], ["O", 0.0648, 0.6978, 0.8823], ["Y", 0.7975, 0.7758, 0.4449], ["O", 0.6604, 0.0822, 0.3498], ["O", 0.5504, 0.2601, 0.8218], ["O", 0.8034, 0.8546, 0.6124], ["O", 0.2484, 0.0303, 0.7988], ["O", 0.6102, 0.2768, 0.661], ["O", 0.2223, 0.6377, 0.6207], ["O", 0.2887, 0.9174, 0.6316], ["Zr", 0.1846, 0.0402, 0.5902], ["Zr", 0.333, 0.554, 0.5985], ["Y", 0.4837, 0.6749, 0.381], ["O", 0.8082, 0.6501, 0.5127], ["Zr", 0.5151, 0.2936, 0.5221], ["O", 0.6706, 0.5447, 0.838], ["Zr", 0.3232, 0.4263, 0.4653], ["Y", 0.2138, 0.7069, 0.4203], ["Zr", 0.7577, 0.6897, 0.7765], ["Zr", 0.9544, 0.7864, 0.6544], ["O", 0.7009, 0.8393, 0.3821], ["Y", 0.4843, 0.388, 0.6668], ["Y", 0.0857, 0.1266, 0.2942], ["O", 0.2034, 0.0567, 0.2412], ["O", 0.4646, 0.3561, 0.2416], ["O", 0.0748, 0.1152, 0.5605], ["O", 0.4022, 0.2922, 0.4579], ["O", 0.8828, 0.4224, 0.5361], ["Y", 0.1997, 0.3775, 0.7382], ["O", 0.5968, 0.8614, 0.2742], ["Zr", 0.6959, 0.6728, 0.5696], ["Y", 0.4711, 0.4164, 0.801], ["Y", 0.5864, 0.4114, 0.3994], ["Y", 0.9084, 0.5734, 0.3431], ["O", 0.9011, 0.2412, 0.4535], ["O", 0.8167, 0.1335, 0.2575], ["O", 0.6754, 0.3518, 0.47], ["O", 0.1766, 0.3344, 0.2575], ["Zr", 0.9018, 0.553, 0.4779], ["Zr", 0.4807, 0.0775, 0.6188], ["O", 0.1609, 0.9934, 0.3353], ["Zr", 0.4475, 0.7504, 0.7821], ["O", 0.8919, 0.5941, 0.781], ["O", 0.206, 0.706, 0.2427], ["Zr", 0.1408, 0.8403, 0.2865], ["Y", 0.2377, 0.7554, 0.6913], ["O", 0.3685, 0.54, 0.7934], ["Y", 0.9143, 0.0724, 0.6186], ["O", 0.3583, 0.1165, 0.5472], ["Y", 0.0367, 0.3457, 0.3917], ["Y", 0.4091, 0.1557, 0.291], ["O", 0.3097, 0.8218, 0.7924], ["O", 0.9435, 0.1462, 0.347], ["O", 0.7849, 0.6131, 0.6244], ["O", 0.3621, 0.9528, 0.2763], ["O", 0.2817, 0.4198, 0.5396], ["O", 0.9909, 0.512, 0.4145], ["O", 0.8277, 0.7982, 0.7099], ["O", 0.4079, 0.8215, 0.3553], ["O", 0.3561, 0.2927, 0.7385], ["Y", 0.093, 0.8182, 0.803], ["Y", 0.2385, 0.7809, 0.5601], ["O", 0.4488, 0.8067, 0.444], ["O", 0.9864, 0.2479, 0.7864], ["Y", 0.6941, 0.1567, 0.7115], ["O", 0.5874, 0.0024, 0.6516], ["Zr", 0.7454, 0.4172, 0.8268], ["O", 0.9228, 0.8568, 0.8096], ["Zr", 0.9487, 0.4825, 0.725], ["O", 0.6292, 0.2269, 0.564], ["O", 0.5211, 0.5219, 0.3409], ["Y", 0.9087, 0.0253, 0.7676], ["Y", 0.1272, 0.4945, 0.2576], ["Zr", 0.7625, 0.222, 0.5058], ["O", 0.2939, 0.2605, 0.3332], ["O", 0.1536, 0.2557, 0.4374], ["O", 0.4289, 0.7466, 0.7085], ["O", 0.4587, 0.946, 0.5573], ["O", 0.3325, 0.1681, 0.6456], ["O", 0.797, 0.3287, 0.7718], ["O", 0.8917, 0.9289, 0.2822], ["O", 0.2587, 0.525, 0.4128], ["O", 0.5608, 0.4419, 0.5726], ["O", 0.0658, 0.0065, 0.6559], ["O", 0.8752, 0.3359, 0.6701], ["Zr", 0.4884, 0.0009, 0.4027], ["Zr", 0.7598, 0.9737, 0.323], ["O", 0.1309, 0.7244, 0.3458], ["O", 0.9469, 0.7186, 0.278], ["O", 0.956, 0.4094, 0.3092], ["O", 0.6077, 0.2189, 0.2533], ["Zr", 0.4375, 0.0473, 0.7939], ["O", 0.579, 0.9924, 0.7834], ["O", 0.711, 0.3844, 0.3405], ["Y", 0.2327, 0.0831, 0.412], ["O", 0.8078, 0.6033, 0.4114], ["O", 0.0966, 0.6892, 0.4927], ["O", 0.3768, 0.6929, 0.5365], ["O", 0.8232, 0.1129, 0.5485], ["O", 0.2983, 0.9346, 0.4304], ["O", 0.1153, 0.8576, 0.7189], ["Zr", 0.7435, 0.2477, 0.3026], ["O", 0.4575, 0.1569, 0.3758], ["O", 0.4298, 0.0737, 0.7212], ["O", 0.8112, 0.0418, 0.6974], ["Zr", 0.5409, 0.8643, 0.5114], ["O", 0.5195, 0.5616, 0.4446], ["O", 0.1373, 0.5404, 0.7365], ["O", 0.0639, 0.8373, 0.5843], ["O", 0.2988, 0.427, 0.6608], ["Y", 0.7876, 0.4195, 0.6125], ["O", 0.5356, 0.6547, 0.6177], ["Zr", 0.2307, 0.0817, 0.7159], ["O", 0.9895, 0.625, 0.6717], ["O", 0.6876, 0.8085, 0.5127], ["O", 0.6071, 0.5192, 0.7359], ["Zr", 0.3726, 0.427, 0.2904], ["O", 0.6434, 0.7868, 0.7743], ["O", 0.3351, 0.5906, 0.2954], ["O", 0.9978, 0.9576, 0.4471], ["O", 0.6084, 0.0582, 0.4678], ["Y", 0.6435, 0.8268, 0.6784], ["Y", 0.9833, 0.1152, 0.4863], ["Zr", 0.4022, 0.8027, 0.2789], ["O", 0.8653, 0.4393, 0.888], ["H", 0.8899, 0.8421, 0.279], ["H", 0.7551, 0.0836, 0.2296], ["H", 0.5578, 0.3796, 0.2366], ["H", 0.2159, 0.074, 0.2045], ["H", 0.879, 0.3781, 0.9095], ["H", 0.93, 0.2816, 0.7997], ["H", 0.9951, 0.6006, 0.8864], ["H", 0.0767, 0.7359, 0.9167]]}, "definitions": "The barrier for holes is the channel's valence edge less the insulator's, and that for electrons is the insulator's conduction edge less the channel's. By our own rule, the glass's valence edge passes over one filled level for every 20 anions, which in oxides usually puts it 0.2 to 0.7 eV under the highest, and with nitrogen can put it further. Its conduction edge passes over up to as many empty levels that are spread over fewer than ten atoms.", "run_times": ["r²SCAN and HSE06 on the channel in our DFT code, 2 runs (3 to 12 atoms): 24 to 45 s each on 16 vCPUs (AMD EPYC, Intel Xeon).", "melt, quench and vibrations of the glass with PET-MAD, 6 runs (99 atoms): 1,968 to 2,516 s each on 4 vCPUs (AMD EPYC).", "r²SCAN relaxation of the glass in our DFT code, 6 runs (99 atoms): 97 to 996 s each on 16 vCPUs (AMD EPYC, Intel Xeon).", "levels of the glass in our DFT code, once with HSE06 and twice with dielectric-dependent PBE0, 6 runs (99 atoms): 216 to 471 s each on 16 vCPUs (AMD EPYC, Intel Xeon).", "melt and quench of the film with PET-MAD, 16 runs (133 atoms): 1,495 to 4,224 s each on 4 vCPUs (AMD EPYC).", "relaxation of the sheet on the film with PET-MAD and D3, 16 runs (169 atoms): 485 to 996 s each on 4 vCPUs (AMD EPYC).", "r²SCAN+rVV10 relaxation of the stack in our DFT code, 16 runs (169 atoms): 69 to 184 s each on 16 vCPUs (AMD EPYC, Intel Xeon)."]}